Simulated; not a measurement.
{"series": "The intrinsic stacking fault on (1 1 1) in fcc Ni, by normal strain", "what_changes": "the normal strain", "about": "These values are gathered from the members' own records, and the series may have further members that aren't given here. A pair of members is compared in the methods that have both. The methods disagree on it if two put it in opposite orders, each by more than any stated margin, and it's otherwise too close to tell if one is within that margin. Signs are counted likewise. A percentage is null where the mean size is within the margin. Agreement between methods doesn't show that they're right.", "quantities": [{"quantity": "the fault's energy, in mJ/m²", "methods_and_checks": [{"for": ["−3% of normal strain", "+3% of normal strain"], "about": "The strain lies along the normal, with the plane's lattice held. Against measured intrinsic faults in eight fcc metals, three of them from compilations, the median error was 7% (11 mJ/m²) in r²SCAN, 9% in PBEsol and 21% in RPBE. Other stackings weren't checked, nor any hcp metal but Co. The effect of strain or of carriers hasn't been checked against measurements."}, {"for": ["none"], "about": "Against measured intrinsic faults in eight fcc metals, three of them from compilations, the median error was 7% (11 mJ/m²) in r²SCAN, 9% in PBEsol and 21% in RPBE. Other stackings weren't checked, nor any hcp metal but Co."}], "members": [{"member": "−3% of normal strain"}, {"member": "none"}, {"member": "+3% of normal strain"}]}]}